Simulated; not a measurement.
{"formula": "SrHfO3", "space_group": "Pm-3m", "property": "Seebeck coefficient against doping and temperature", "of": {"carriers": "electrons"}, "method": {"name": "Boltzmann equation at a constant relaxation time, on HSE06's bands with spin–orbit coupling, as our own script fitted them to its levels and r²SCAN's", "program": "The DFT code and BoltzTraP2 26.3.1"}, "notes": ["BoltzTraP2 interpolated the bands from 135 k-points that symmetry leaves distinct, and misses further points near the edges by about 1 meV.", "Each mass is that of one parabolic band with as many electrons and the same conductivity or Seebeck coefficient.", "While one sign of carrier conducts, the coefficient depends on how the relaxation time changes with energy, and not on its length. The second set of values has scattering in proportion to the density of states, which in doped crystals missed measurements by more, nearly always falling short, and sometimes had the wrong sign.", "Doping only moves the Fermi level in the static crystal's bands, which is crude at 10²¹ per cm³. Phonon drag and polarons are left out, and whether the crystal can be so doped or so heated isn't calculated.", "The remaining notes are on the crystal's structure and ground state.", "The gap in r²SCAN is typically 20 to 30% too narrow, by our tests."], "caution": "Some of these results are doubtful; see the notes after them.", "values": {"net_doping_per_cm3": [1e+18, 1e+19, 1e+20, 1e+21], "seebeck_coefficient_microvolt_per_K": {"300 K": [-477, -282, -116, -39], "600 K": [-578, -382, -198, -76], "900 K": [-643, -446, -256, -108]}, "seebeck_coefficient_with_scattering_by_density_of_states_microvolt_per_K": {"300 K": [-418, -227, -75, -19], "600 K": [-515, -318, -139, -38], "900 K": [-572, -375, -188, -58]}, "conductivity_over_relaxation_time_1e18_per_ohm_m_s": {"300 K": [0.054, 0.53, 5.2, 47], "600 K": [0.052, 0.51, 5.1, 47], "900 K": [0.05, 0.5, 4.9, 47]}, "fermi_level_above_the_conduction_band_bottom_eV": {"300 K": [-0.08, -0.01, 0.08, 0.34], "600 K": [-0.21, -0.09, 0.05, 0.33], "900 K": [-0.37, -0.19, 0.0, 0.31]}, "conductivity_mass_in_electron_masses": {"300 K": [0.53, 0.53, 0.54, 0.59], "600 K": [0.55, 0.55, 0.56, 0.6], "900 K": [0.56, 0.56, 0.57, 0.6]}, "seebeck_mass_in_electron_masses": {"300 K": [0.88, 0.88, 0.93, 1.3], "600 K": [0.97, 0.97, 1.0, 1.3], "900 K": [1.1, 1.1, 1.1, 1.3]}, "highest_power_factor_over_relaxation_time_1e10_W_per_m_K2_s": {"300 K": 7.2, "600 K": 27, "900 K": 55}, "doping_at_that_power_factor_per_cm3": {"300 K": 1e+21, "600 K": 1e+21, "900 K": 1e+21}, "seebeck_coefficient_at_that_power_factor_microvolt_per_K": {"300 K": -39, "600 K": -76, "900 K": -108}, "with_a_coefficient_of_at_least_100_microvolt_per_K": {"highest_power_factor_over_relaxation_time_1e10_W_per_m_K2_s": {"300 K": 7.0, "600 K": 26}, "doping_at_that_power_factor_per_cm3": {"300 K": 1e+20, "600 K": 5e+20}, "seebeck_coefficient_at_that_power_factor_microvolt_per_K": {"300 K": -112, "600 K": -101}}, "gap_of_these_bands_eV": 5.29}, "structure": {"cell": {"a": 4.118}, "sites": [["Sr", "1a", 0, 0, 0], ["Hf", "1b", 0.5, 0.5, 0.5], ["O", "3c", 0, 0.5, 0.5]], "relaxed_in": "r²SCAN", "starting_structure": "a calculated one from the Materials Project"}, "ground_state": {"method": "r²SCAN", "program": "dft", "energy_above_hull_meV_per_atom": 39, "magnetic_order": "none"}, "notes_on_the_results": {"notes": ["The bands are r²SCAN's, corrected by a fit to HSE06's own levels at 49 k-points. Near the edges the fit misses a point that is left out of it by about 2 meV, on average.", "The bands have a gap of 5.29 eV, against a gap of 4.28 eV in r²SCAN with spin–orbit coupling.", "Within 0.3 eV of their bottom, the conduction bands have minima at Γ (one valley, shared by 2 bands) and at Γ (one valley, 0.23 eV higher).", "The highest power factor is sought among the dopings of 10¹⁷ to 10²¹ per cm³ that give the coefficient the carriers' own sign, and leave the Fermi level within 0.5 eV of the gap. At 300, 600 and 900 K it is still rising at one of those limits. At 300 and 600 K its coefficient is under 100 μV/K in size, so the carriers' own conduction of heat would leave a poor thermoelectric.", "The remaining notes are on the crystal's structure and ground state.", "The crystal lies 39 meV per atom above another structure of this formula, one from the Materials Project in space group Pnma."], "on_the_method": {"known_error": "In our only tests with gaps over 1 eV in r²SCAN, on three oxides and TiCoSb, whose gaps reach 2.2 eV, it fell short of all 14 measured coefficients, typically by a third."}}, "run_times": {"this_property": ["r²SCAN+SOC single point with band energies, 3 runs (5 atoms, 128 k-points): from 6 s (bands at 10 k-points) to 19 s (bands at 35 k-points) on 4 vCPUs, summing to 36 s.", "r²SCAN+SOC single point with band energies (5 atoms, 128 k-points, bands at 129 k-points): 8 s on 16 vCPUs (AMD EPYC).", "Gaussian-process model of a hybrid's correction to the bands, 3 runs: 1 to 2 s each on 4 vCPUs (AMD EPYC), summing to 4 s.", "HSE06+SOC single point with band energies, 2 runs (5 atoms, 5×5×5 k-mesh, light settings): 34 s (bands at 17 k-points) and 39 s (bands at 22 k-points) on 16 vCPUs (AMD EPYC).", "BoltzTraP2, band interpolation and Boltzmann transport (5 atoms, 11 bands, 135 irreducible k-points): 6 s on 4 vCPUs (AMD EPYC).", "BoltzTraP2, band interpolation and search for valleys (5 atoms, 11 bands, 135 irreducible k-points): 4 s on 4 vCPUs (AMD EPYC).", "Together these used 25 vCPU-minutes."]}}